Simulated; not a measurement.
{"formula": "IrAl3", "space_group": "P6_3/mmc", "property": "thermal expansion", "method": {"name": "the quasi-harmonic approximation to first order (Grüneisen's relation), by finite displacements in r²SCAN", "program": "The DFT code for the forces and stresses, with our own scripts for the phonons and their sums", "known_error": "In our test of r²SCAN on 24 metals, mostly elements, the mean coefficient near 300 K was typically 10% from the measured one, and nine in ten were within 27%, while along an axis r²SCAN and PBEsol differed by up to 7 × 10⁻⁶/K in seven metals, and by 17 in a layered one."}, "notes": ["The phonons are frozen waves at 2 special wavevectors, in supercells of up to 32 atoms, with the crystal pulled and pushed by up to 0.8%.", "The modes and the stiffness are kept as at 0 K, so above 300 K a real crystal's coefficient usually rises further than these do.", "The full quasi-harmonic approximation, which lets the crystal soften as it swells and here, as a simplification, takes each frequency as a straight line in the strain, is no surer than the first order.", "The listed modes are at the volume of 0 K, and their Grüneisen parameters are for pressure from all sides. A single mode's is less sure than a group's, above all at a low frequency.", "In a metal the axes are much less sure than their mean.", "Left out are defects, melting and other changes of phase, and any anharmonicity beyond the modes' shift with strain.", "In our test the first-order coefficient in plain r²SCAN was 14 to 32% too low for Li, Na, K, Mg and Al.", "A mean coefficient is over the directions, and at one temperature unless a range is named. The bulk moduli are Reuss's bound. Those at 0 and 300 K are the static lattice's at those temperatures' volumes, so they have only the softening that comes from swelling. The modes are grouped by frequency, and their Grüneisen parameters are weighted by heat capacity. Those, the thermal pressures and any compliances are at the volume of 0 K with zero-point motion, and the mean coefficient is the thermal pressure over three times the modulus there.", "Wavevectors q are in the reciprocal axes of the conventional cell.", "The values leave out spin–orbit coupling."], "structure": {"cell": {"a": 4.271, "c": 7.744}, "sites": [["Ir", "2c", "1/3", "2/3", 0.25], ["Al", "2b", 0, 0, 0.25], ["Al", "4f", "1/3", "2/3", 0.5798]], "relaxed_in": "r²SCAN", "starting_structure": "a calculated one from the Materials Project"}, "values": {"mean_linear_expansion_at_300_K_1e-6_per_K": 8.5, "expansion_by_axis_at_300_K_1e-6_per_K": {"a": 9.2, "b": 9.2, "c": 7.2}, "thermal_pressure_by_axis_at_300_K_MPa_per_K": {"a": 4.5, "b": 4.5, "c": 3.5}, "compliances_at_0_K_per_TPa": {"S11 + S12": 2.26, "S13": -0.3, "S33": 2.86}, "mean_linear_expansion_by_temperature_1e-6_per_K": {"100 K": 4.5, "200 K": 7.4, "300 K": 8.5, "400 K": 9.0, "500 K": 9.2, "700 K": 9.4, "1000 K": 9.6, "1300 K": 9.6}, "mean_linear_expansion_from_300_to_1000_K_1e-6_per_K": 9.3, "fully_quasi_harmonic_expansion_at_300_K_1e-6_per_K": 8.9, "mean_gruneisen_parameter_at_300_K": 1.73, "mean_frequency_by_third_of_the_modes_cm-1": {"lowest": 111, "middle": 240, "highest": 381}, "gruneisen_parameter_by_third_of_the_modes": {"lowest": 1.9, "middle": 1.7, "highest": 1.6}, "part_of_mean_expansion_by_third_of_the_modes_1e-6_per_K": {"lowest": 3.4, "middle": 2.8, "highest": 2.3}, "thermal_pressure_at_300_K_MPa_per_K": 4.1, "zero_point_swelling_percent_of_volume": 0.49, "volume_at_300_K_Å3_per_atom": 15.44, "density_at_300_K_g_per_cm3": 7.34, "static_bulk_modulus_GPa": 165, "bulk_modulus_at_0_K_GPa": 162, "bulk_modulus_at_300_K_GPa": 159, "heat_capacity_at_constant_pressure_at_300_K_J_per_K_mol_atoms": 22.3, "specific_heat_at_300_K_J_per_g_K": 0.327, "electrons_part_of_heat_capacity_J_per_K_mol_atoms": 0.1, "calculated_wavevectors": [{"at": "q = (1/4, 0, 1/4)", "percent_of_zone": 50.0, "modes_as_cm-1_and_gruneisen_parameter": [[55, 3.2], [75, 2.7], [79, 1.8], [107, 2.2], [117, 1.7], [123, 1.8], [145, 1.3], [164, 2.4], [169, 2.3], [172, 0.58], [209, 1.49], [229, 1.53], [257, 1.82], [274, 1.74], [284, 1.71], [289, 1.68], [309, 1.87], [321, 1.62], [363, 1.8], [384, 1.7], [392, 1.7], [401, 1.66], [421, 1.64], [439, 1.57]]}, {"at": "q = (1/4, 1/4, 1/4)", "percent_of_zone": 50.0, "modes_as_cm-1_and_gruneisen_parameter": [[88, -0.1], [96, 2.0], [107, 1.9], [111, 2.1], [116, 1.9], [130, 2.1], [134, 1.1], [136, 1.9], [195, 1.74], [203, 2.08], [212, 1.59], [226, 1.51], [246, 1.68], [256, 1.65], [304, 1.89], [310, 1.62], [319, 1.65], [322, 1.54], [357, 1.81], [363, 1.78], [407, 1.65], [422, 1.69], [426, 1.5], [451, 1.5]]}]}, "ground_state": {"method": "r²SCAN", "program": "dft", "energy_above_hull_meV_per_atom": 0, "magnetic_order": "none"}, "notes_on_the_results": {"notes": ["As a check, another set that samples the zone more coarsely (2 special wavevectors, in supercells of up to 32 atoms) gives a mean coefficient of 8.7 × 10⁻⁶/K and a mean Grüneisen parameter of 1.78. Along an axis the two sets' coefficients differ by up to 0.5 × 10⁻⁶/K. Both sets were chosen by the learned potential PET-OMat, which gives 9.8 × 10⁻⁶/K for the mean coefficient, on a structure that the potential relaxed and DFT didn't.", "In the coarser set of wavevectors, the Grüneisen parameters of the groups of modes differ by up to 0.10, and their mean frequencies by up to 1%.", "Modes with a negative Grüneisen parameter cancel under 1% of what the rest adds to the mean coefficient. In the coarser set that share is 0%.", "In DFT the crystal has no imaginary mode at the wavevectors that were calculated for these numbers, near the volume that zero-point motion gives it. The electrons are smeared by 0.25 eV, which can hide an instability that comes from states near the Fermi level. The crystal is stable throughout the zone in the learned potential PET-OMat, on a structure that the potential relaxed and DFT didn't. But in the learned potentials PET-OMAD and PET-MAD, which relax the structure in place of DFT, the crystal has imaginary modes of 68i and 68i cm⁻¹ at rest or under a slight strain. None of the distortions that DFT tried, frozen in with nothing relaxed, lowers its energy noticeably. If it has a very soft mode after all, so few wavevectors miss what that adds.", "A separate calculation of its harmonic spectrum, by frozen waves, found no imaginary mode at its own wavevectors."]}, "run_times": {"this_property": ["The learned potential PET-OMAD, relaxation, and quasi-harmonic phonons in supercells (8-atom unit cell): 1.7 min on 4 vCPUs (Intel Xeon).", "The learned potential PET-MAD, relaxation, and quasi-harmonic phonons in supercells (8-atom unit cell): 2.3 min on 4 vCPUs (Intel Xeon).", "The learned potential PET-OMat, relaxation, and quasi-harmonic phonons in supercells (8-atom unit cell): 69 s on 4 vCPUs (AMD EPYC).", "The learned potential PET-MAD, search for soft phonons and shears in small supercells, with nothing relaxed (8-atom unit cell, 9 irreducible q-points): 40 s on 4 vCPUs (Intel Xeon).", "The learned potential PET-OMat, search for soft phonons and shears in small supercells, with nothing relaxed (8-atom unit cell, 9 irreducible q-points): 31 s on 4 vCPUs (Intel Xeon).", "r²SCAN single point, 95 runs: from 6 s (24 atoms, 7×7×7 k-mesh) to 37 s (32 atoms, 64 k-points) on 16 vCPUs (AMD EPYC), summing to 33 min.", "r²SCAN single point, 13 runs (8 atoms, 1,008 k-points): 7 to 9 s each on 4 vCPUs (AMD EPYC), summing to 1.7 min.", "Together these used 9.4 vCPU-hours."]}}